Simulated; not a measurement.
{"formula": "ScPdSi", "space_group": "Pnma", "property": "surface energy and work function", "of": {"face": "(1 0 1)", "termination": "ScSi, with Sc at 0.11 Å beneath it as cut"}, "method": {"name": "r²SCAN on a slab", "program": "dft", "known_error": "In our r²SCAN tests, work functions were 0.2 eV too low on average and up to 0.7 (37 faces of 16 crystals), and five elements' mean surface energies within 21% of measurement; compounds' are untested."}, "notes": ["The surface stress is rough: in our test on one face of a metal, it went from 0.8 to 1.9 N/m with the mesh and the thickness.", "The cut breaks 14.9 Sc–Pd (2.97 to 3.06 Å), 14.9 Sc–Sc (3.39 to 3.53 Å), 14.9 Sc–Si (2.87 Å) and 5.0 Pd–Si (2.48 Å) bonds per nm², for the two new faces together.", "The slab is bare and stoichiometric. A learned potential (PET-OMat) chose its cut and starting positions, from which r²SCAN relaxed it. A reconstruction may have been missed, and no other thickness was tried."], "structure": {"cell": {"a": 6.574, "b": 4.071, "c": 7.412}, "sites": [["Sc", "4c", 0.0085, 0.25, 0.1941], ["Pd", "4c", 0.1711, 0.25, 0.573], ["Si", "4c", 0.283, 0.25, 0.893]], "relaxed_in": "r²SCAN", "starting_structure": "a calculated one from the Materials Project", "slab": {"atoms": 36, "thickness_A": 14.8, "surface_cell": {"a": 4.07, "b": 9.91, "gamma": 90.0}}}, "values": {"surface_energy_J_per_m2": 1.45, "work_function_eV": 3.45, "tensile_surface_stress_averaged_over_directions_N_per_m": 0.0, "outer_atoms_move_out_from_slab_middle_A": {"Sc": -0.12, "Si": -0.26}}, "ground_state": {"method": "r²SCAN", "program": "dft", "energy_above_hull_meV_per_atom": 0, "magnetic_order": "none"}, "run_times": {"this_property": ["The learned potential PET-OMat, first guess at the structure, which DFT may not use (12 atoms): 10 s on 4 vCPUs (Intel Xeon).", "The learned potential PET-OMat, screening and relaxations of candidate slabs, 3 runs (at most 112 atoms): from 30 s (1 face) to 2.4 min (13 faces) on 16 vCPUs (Intel Xeon), summing to 3.5 min.", "r²SCAN relaxation in a fixed cell, 4 runs (cell with vacuum, 6 steps): from 25 s (24 atoms, 45 k-points) to 58 s (36 atoms, 36 k-points) on 16 vCPUs (AMD EPYC), summing to 2.8 min.", "r²SCAN single point, 7 runs: from 16 s (12 atoms, 1,134 k-points) to 44 s (24 atoms, 126 k-points, cell with vacuum) on 16 vCPUs (AMD EPYC), summing to 3.4 min.", "Together these used 2.6 vCPU-hours.", "These runs were for 4 cuts of its faces together."]}}